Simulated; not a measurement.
{"formula": "Pb3(AsO4)2", "space_group": "R-3m", "property": "band gap", "method": {"name": "HSE06, without phonons or spin–orbit coupling, but for the values that name the coupling", "program": "dft", "known_error": "In our tests on 56 compounds of Tl, Pb or Bi, HSE06 without spin–orbit coupling missed the measured gap by 0.5 eV on average, and was usually too wide."}, "notes": ["HSE06's band edges were sought on its k-mesh, at points where the ground state's bands lie at or near their edges, and where its own levels pointed to a narrower gap. So a place that symmetry doesn't fix is usually taken from those bands, and is only rough.", "The change that spin–orbit coupling makes to the gap is from HSE06 made self-consistent with it.", "In our tests on 16 gaps under 4 eV, HSE06 with the coupling was 0.2 eV narrower than measured on average, and it can be 1 eV narrower in an ionic crystal.", "Coordinates of k are in the reciprocal axes of the conventional cell."], "values": {"band_gap_eV": 4.27, "gap_type": "indirect", "valence_top_at": "zone-boundary point k = (0, 0.5, 1)", "conduction_bottom_at": "near k = (0, 0.45, 0.3)", "least_direct_gap_eV": 4.4, "least_direct_gap_at": "near k = (0, 0.5, 0.6)", "band_gap_with_spin_orbit_eV": 3.89, "least_direct_gap_with_spin_orbit_eV": 4.02}, "structure": {"cell": {"a": 5.658, "c": 20.4}, "sites": [["Pb", "3a", 0, 0, 0], ["Pb", "6c", 0, 0, 0.2069], ["As", "6c", 0, 0, 0.4044], ["O", "6c", 0, 0, 0.3219], ["O", "18h", 0.1703, 0.8297, 0.0989]], "relaxed_in": "r²SCAN", "starting_structure": "a calculated one from the Materials Cloud three-dimensional crystals database, as copied in the data set Massive Atomic Diversity"}, "ground_state": {"method": "r²SCAN", "program": "dft", "energy_above_hull_meV_per_atom": 22, "band_gap_eV": 3.52, "band_gap_with_spin_orbit_eV": 3.13, "magnetic_order": "none"}, "notes_on_the_results": {"notes": ["At their nearest, the two edges' k-points lie 0.22 Å⁻¹ apart.", "The remaining notes are on the crystal's structure and ground state.", "The crystal lies 22 meV per atom above another structure of this formula, a measured one (COD 8103732) in space group P2_1/c."]}, "run_times": {"this_property": ["HSE06 single point with band energies, 2 runs (13 atoms): 16 s (25 k-points, bands at 4 k-points) and 17 s (36 k-points, bands at 5 k-points) on 16 vCPUs (AMD EPYC).", "HSE06+SOC single point with band energies (13 atoms, 25 k-points, bands at 4 k-points): 90 s on 16 vCPUs (AMD EPYC).", "Together these used 33 vCPU-minutes."]}}